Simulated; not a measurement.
{"formula": "Nb3VGa2C2", "space_group": "P3m1", "property": "plasma frequency and Fermi velocity", "method": {"name": "r²SCAN", "program": "The DFT code and BoltzTraP2 26.3.1", "known_error": "In our tests on 28 metals, its plasma frequencies missed the measured ones by 13% in the median and were mostly too high, most of all in the magnets Fe and FeSn, at 1.7 and 2.6 times the measured."}, "notes": ["BoltzTraP2 interpolated the bands from 2227 irreducible k-points. The sums over the Fermi surface are at 300 K, without spin–orbit coupling, averaged over magnetic domains. The plasma frequency is Drude's, unscreened. All electrons are taken to have one mean free path λ, which isn't calculated. Correlations that make electrons heavier are left out.", "These are the figures of the magnetic order that is given, and can change much with that order."], "caution": "The crystal's structure or ground state is in some doubt; see the notes after the results.", "values": {"plasma_frequency_eV": 3.65, "rms_fermi_velocity_1e5_m_per_s": 3.87, "resistivity_times_mean_free_path_1e-16_ohm_m2": 16.0, "lowest_plasma_frequency_eV": 2.08, "highest_plasma_frequency_eV": 4.22, "resistivity_times_mean_free_path_along_best_axis_1e-16_ohm_m2": 12.6, "resistivity_times_mean_free_path_along_worst_axis_1e-16_ohm_m2": 35.8}, "structure": {"cell": {"a": 3.091, "c": 13.358}, "sites": [["Nb", "1a", 0, 0, 0], ["Nb", "1a", 0, 0, 0.3281], ["Nb", "1b", "1/3", "2/3", 0.5141], ["V", "1b", "1/3", "2/3", 0.8303], ["Ga", "1a", 0, 0, 0.6781], ["Ga", "1b", "1/3", "2/3", 0.1642], ["C", "1c", "2/3", "1/3", 0.4211], ["C", "1c", "2/3", "1/3", 0.9052]], "relaxed_in": "r²SCAN", "starting_structure": "a calculated one from the Open Quantum Materials Database"}, "ground_state": {"method": "r²SCAN", "program": "dft", "energy_above_hull_meV_per_atom": 23, "magnetic_order": "antiferromagnetic", "kind_of_order_is_decided_in_this_method": false}, "notes_on_the_results": {"notes": ["The plasma frequency is 4.22 eV in the ab plane and 2.08 along c, with a root mean square of 3.65. On their own k-mesh, these sums have 0.47 states per eV and atom at the Fermi level.", "The resistivity times λ is 12.6 × 10⁻¹⁶ Ω m² in the ab plane and 35.8 along c, with a harmonic mean of 16.0.", "The remaining notes are on the crystal's structure and ground state.", "The magnetic order is undecided, since the lowest states are too close to rank with confidence. Only some starts reach its moments, and DFT often gives such a metal moments that the real one lacks, so this one's may not be real."]}, "run_times": {"this_property": ["r²SCAN single point with band energies, 11 runs (16 atoms, 512 k-points, spin-polarised): from 45 s (bands at 112 k-points) to 1.9 min (bands at 557 k-points) on 16 vCPUs (AMD EPYC), summing to 17 min.", "BoltzTraP2, band interpolation and Boltzmann transport, 4 runs (16 atoms, 18 bands): from 7 s (112 irreducible k-points) to 35 s (2,227 irreducible k-points) on 4 vCPUs (AMD EPYC), summing to 60 s.", "Together these used 4.7 vCPU-hours."]}}